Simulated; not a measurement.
{"formula": "Bi2O3", "space_group": "P-42_1c", "property": "barrier to an ion's migration", "of": {"ion": "O", "charge": -2, "mechanism": "vacancy", "path": "the easiest"}, "method": {"name": "r²SCAN in a supercell, on paths from nudged elastic bands in the learned potential PET-MAD", "program": "The DFT code, with UPET 0.3.1 and ASE 3.30 for the paths", "known_error": "For doubly charged ions in crystals without moments we have compared only four barriers with measurements, which plain r²SCAN missed by 0.1 to 0.3 eV, three of them too low."}, "notes": ["The barrier is the least energy, above the lowest form of one isolated vacancy, at which the hops that were found join into an endless path. The energy to make the vacancy, its binding to other defects, and zero-point motion are left out.", "The supercell has 80 atoms and repeats every 11.3 Å, with the crystal's lattice held. The vacancy is made by removing O²⁻, against a uniform background charge, so no polaron goes with it.", "The potential's own figures and the size corrections come from structures that the learned potential PET-MAD relaxed and DFT didn't. The potential was trained on r²SCAN, and has no notion of charge.", "Each energy has its own size correction, for the strain between the defect and its periodic copies, which the potential finds in a cell of 320 atoms. By a sum over point charges, the charge's interaction with its copies makes the barrier too high by about 0.5 eV divided by the static permittivity, which wasn't calculated.", "An element's sites are numbered in the order in which the structure lists them.", "The search follows a limited number of forms and hops, and can miss a lower path.", "Fixed settings of the search for hops, unless a run says otherwise: BFGS relaxes the defect's forms to 0.015 eV/Å or for 150 steps, whichever comes first. Each hop is first relaxed halfway along, in up to 5 of the roomiest ways past the atoms in between. Only hops that may bear on a barrier, and a few more, get a band, by one of those ways. Another way gets one only if its middle lies below that band's top, so a lower way can be missed. A band starts with 5 to 9 images between its ends, and has springs of 1 eV/Å² and the improved tangent. FIRE moves it to 0.3 eV/Å or for 25 steps, and then, with its top image climbing and looser limits for the others, to 0.04 eV/Å or for 80 steps. A band that passes a resting place is split there. A top image that hasn't settled is then moved on its own, by BFGS. A hop is given up if its ends relax to other places, if over 0.12 eV/Å is left on its top image, or if an atom jumps over 2.2 Å between images. In a larger cell BFGS relaxes each form and saddle to 0.01 eV/Å or for 110 steps, with a saddle kept from moving along its unstable mode, or along its band if none is found. It counts as lost there if its fastest atom's distance to one of its 4 nearest neighbours changes by over 0.3 Å. Any band still running 120 minutes into the search is stopped, and so is any relaxation at 180 minutes.", "Fixed settings of the denser bands in PET-MAD: up to 12 hops that still have no saddle, and may decide the easiest path or the barrier that was asked for, get such bands from two starts, and keep the lower. Those have 7 to 35 images between their ends, whatever number the run has set, and springs of 5 eV/Å². FIRE moves them whole for up to 250 steps, and only then do their top images climb, by BFGS. They are given up 220 minutes into the search, and in this potential the search's other two limits on time are 180 minutes longer than usual.", "Fixed settings of DFT's correction of a hop: it takes up to 10 quasi-Newton steps, which start from the potential's force constants and move no atom over 0.2 Å. They end once the next is predicted to change the energy by under 0.02 eV, or 0.06 after the last that is allowed, and that change is added. A saddle whose first forces reach 0.15 eV/Å (rms) is also tested by a step off it, if any step is left.", "The values leave out spin–orbit coupling.", "The remaining notes are on the crystal's structure and ground state.", "A real form can lie above another if it is made at high pressure or temperature. DFT can also misrank two forms, as r²SCAN puts rutile above anatase, and hcp Co above bcc.", "With spin–orbit coupling a gap in r²SCAN is usually too narrow, so it needn't be nearer the real one than the gap without."], "structure": {"cell": {"a": 7.851, "c": 5.637}, "sites": [["Bi", "8e", 0.0271, 0.2586, 0.243], ["O", "4d", 0, 0.5, 0.4018], ["O", "8e", 0.1794, 0.2111, 0.5467]], "relaxed_in": "r²SCAN", "starting_structure": "a measured one from the Crystallography Open Database"}, "values": {"barrier_eV": 0.7, "path_crosses_the_crystal": "along c", "hops_calculated_in_DFT": [{"between": "O2 and O2", "length_Å": 3.07, "saddle_above_the_lowest_form_eV": 0.7}], "neighbours_of_the_moving_ion": {"at_the_limiting_saddle": "2 Bi at 2.13 Å and 3 O at 2.94 to 3.31 Å", "nearest_other_atom_there": "Bi at 3.34 Å", "nearest_Bi_there_had_they_not_moved": "1.86 to 2.13 Å", "nearest_Bi_when_it_is_on_its_lattice_site": "3 at 2.12 to 2.38 Å"}, "size_correction_in_the_barrier_eV": 0.04, "by_the_learned_potential_alone": {"barrier_eV": 0.7, "energies_along_the_limiting_hop_without_size_correction_eV": [0.0, 0.46, 0.65, 0.6, 0.41, 0.17, 0.01], "limiting_hop_bows_by_Å": 0.3}}, "ground_state": {"method": "r²SCAN", "program": "dft", "energy_above_hull_meV_per_atom": 8, "magnetic_order": "none"}, "notes_on_the_results": {"notes": ["As the potential relaxes it, without DFT, the vacancy is lowest at O2. It is 1.35 eV higher at O1.", "On the potential's vacancy and saddle, r²SCAN found forces of 0.15 eV/Å (rms). Relaxing them in r²SCAN moved atoms by up to 0.12 Å. That took 1 step for the vacancy and 1 step for the saddle.", "Of 9 candidate hops, the potential has a finished band for 6. With no correction for the cell's size, it has the limiting hop's top at 0.65 eV. The lowest hops that this calculation left to the potential are one from O2 to O2, of 3.12 Å, with its top at 0.77 eV; one from O2 to O1, of 2.79 Å, at 1.47 eV; one from O2 to O2, of 4.35 Å in the ab plane, at 1.49 eV. Those with no finished band include one from O1 to O1, of 2.82 Å along c, whose roughly relaxed middle lies at 1.55 eV.", "Joining hops into one network in all three directions takes 0.79 eV without a size correction, by a calculation that rests partly on structures which only the potential relaxed.", "In the supercell the potential has 0.65 eV for the saddle that limits its own easiest path, and on the same structures, with no atom moved, a second potential, PET-OMat, has 0.57 eV.", "The remaining notes are on the crystal's structure and ground state.", "The crystal lies 8 meV per atom above another structure of this formula, a measured one (COD 1526458) in space group P2_1/c.", "Without spin–orbit coupling, a wide gap in r²SCAN of an oxide of Bi is typically within about 10% of the measured edge of absorption."]}, "run_times": {"this_property": ["The learned potential PET-MAD, relaxations and nudged elastic bands for a vacancy's hops, then single points of the smaller cell in PET-OMat (79 atoms, at least 6 paths, minima and saddles relaxed again with 319 atoms): 14 min on 16 vCPUs (Intel Xeon).", "The learned potential PET-MAD, finite-difference Hessian to precondition DFT's steps, 2 runs (79 atoms): 59 s each on 4 vCPUs (Intel Xeon).", "r²SCAN single point, 2 runs (79 atoms, 1 k-point, charged cell): 63 to 70 s each on 4 vCPUs (AMD EPYC).", "r²SCAN single point, 2 runs (79 atoms, 1 k-point, charged cell): 33 to 35 s each on 4 vCPUs (AMD EPYC).", "Together these used 4.2 vCPU-hours."]}}